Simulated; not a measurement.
{"formula": "C5H9N3", "space_group": "P2_1/c", "property": "band gap under pressure", "method": {"name": "r²SCAN+rVV10, from cells of slightly less and more volume with the shape and atoms relaxed, at 0 K", "program": "dft", "known_error": "In our tests of r²SCAN on nine mostly stiff crystals without moments, the gap's dE/d ln V was on average 1.0 eV from the measured one and its dE/dP 7 meV per GPa, though a soft crystal's error per GPa can be many times that."}, "notes": ["Its molecules, chains or layers are only weakly bound to one another, so the modulus, and any slope per GPa, is rough.", "The remaining notes are on the crystal's structure and ground state.", "In a crystal of molecules, the gap in r²SCAN+rVV10 was typically 35 to 45% narrower than by G₀W₀ in our tests."], "caution": "Some of these results are doubtful; see the notes after them.", "values": {"gap_slope_with_pressure_meV_per_GPa": -60.3, "gap_slope_with_log_volume_eV": 0.9, "least_direct_gap_slope_with_log_volume_eV": 0.85, "hydrostatic_bulk_modulus_GPa": 14.9}, "structure": {"cell": {"a": 6.93, "b": 10.119, "c": 7.235, "beta": 100.66}, "sites": [["C", "4e", 0.0424, 0.0938, 0.284], ["C", "4e", 0.059, 0.2464, 0.2888], ["C", "4e", 0.3541, 0.1469, 0.3638], ["C", "4e", 0.3863, 0.127, 0.8712], ["C", "4e", 0.4097, 0.6921, 0.5691], ["H", "4e", -0.0015, 0.0585, 0.1384], ["H", "4e", 0.0339, 0.7042, 0.8294], ["H", "4e", 0.0248, 0.2126, 0.9195], ["H", "4e", 0.0668, 0.5574, 0.1369], ["H", "4e", 0.3136, 0.6665, 0.6677], ["H", "4e", 0.33, 0.0896, 0.9938], ["H", "4e", 0.3394, 0.6605, 0.4283], ["H", "4e", 0.366, 0.5967, -0.0089], ["H", "4e", 0.3892, 0.0466, 0.7713], ["N", "4e", 0.2407, 0.4549, 0.8658], ["N", "4e", 0.267, 0.2375, 0.786], ["N", "4e", 0.4534, 0.6662, 0.0722]], "relaxed_in": "r²SCAN+rVV10", "starting_structure": "a measured one from the Crystallography Open Database"}, "ground_state": {"method": "r²SCAN+rVV10", "program": "dft", "energy_above_hull_meV_per_atom": 167, "band_gap_eV": 5.04, "magnetic_order": "none"}, "notes_on_the_results": {"notes": ["With 2% less and more volume (steps of 0.02 in ln V), and the shape and atoms relaxed, the pressure changes by +0.33 and −0.27 GPa, which is a bulk modulus of 14.9 GPa. Each 1% of volume changes a by 0.26%, b by 0.21% and c by 0.53%, and the angles too.", "The r²SCAN+rVV10 gap changes by −20 meV when squeezed and by +16 meV when stretched, so dE/d ln V is 0.90 eV and dE/dP is −60.3 meV per GPa.", "The least direct gap changes by −18 meV when squeezed and by +16 meV when stretched, so its dE/d ln V is 0.85 eV and its dE/dP is −56.8 meV per GPa.", "A slope of under 1 eV in the volume is within the method's error, so even its sign is unsure.", "The remaining notes are on the crystal's structure and ground state.", "Its volume ends 8% smaller than in the measured structure from which it began. The calculation leaves out thermal and zero-point expansion.", "Another structure of this formula, in space group P2_12_12_1, made of separate C₅H₉N₃ molecules whose atoms are bonded differently, lies 31 meV per atom below the crystal."]}, "run_times": {"this_property": ["r²SCAN+rVV10 relaxation in a fixed cell, 7 runs (68 atoms, 90 k-points): from 11 s (2 steps) to 74 s (8 steps) on 16 vCPUs, summing to 5.5 min.", "r²SCAN+rVV10 single point with band energies, 3 runs (68 atoms, 24 k-points): from 15 s (bands at 30 k-points) to 20 s (bands at 31 k-points) on 16 vCPUs (Intel Xeon), summing to 55 s.", "Together these used 1.7 vCPU-hours."]}}